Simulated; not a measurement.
{"formula": "Cd4Al6O12Te", "space_group": "I-43m", "property": "piezoelectric response", "method": {"name": "r²SCAN, from the Berry phases and stresses of strained cells, the Born charges and the vibrations at Γ, at 0 K", "program": "dft", "known_error": "In our tests of r²SCAN on three crystals like wurtzite, d₃₃ was 2 to 20% from the measured one, and a soft crystal's coefficients, or those whose electrons' and atoms' parts largely cancel, can be much further off."}, "notes": ["The coefficients are the independent ones of one domain, in Voigt's notation, with x along a and y in the plane of a and b. e is for a held strain, and d for a free crystal. Both change sign in the inverted crystal.", "The values leave out spin–orbit coupling.", "The remaining notes are on the crystal's structure and ground state.", "The gap in r²SCAN is typically 20 to 30% too narrow, by our tests.", "With spin–orbit coupling a gap in r²SCAN is usually too narrow, so it needn't be nearer the real one than the gap without."], "values": {"largest_longitudinal_e_C_per_m2": 0.25, "largest_longitudinal_d_pC_per_N": 3.0, "largest_shear_d_pC_per_N": 5.2, "size_of_hydrostatic_d_pC_per_N": 0.0, "largest_longitudinal_g_mV_m_per_N": 47.2, "largest_thickness_coupling_k2_percent": 0.6, "largest_shear_thickness_coupling_k2_percent": 1.8, "largest_clamped_film_e31f_C_per_m2": 0.25, "largest_harvesting_figure_GPa": 0.98, "e_C_per_m2": {"e14": 0.21}, "d_pC_per_N": {"d14": 5.2}, "elastic_constants_GPa": {"C11": 140, "C12": 90.8, "C44": 41.3}}, "structure": {"cell": {"a": 8.977}, "sites": [["Cd", "8c", 0.1799, 0.1799, 0.1799], ["Al", "12d", 0.25, 0.5, 0], ["O", "24g", 0.1436, 0.1436, 0.4207], ["Te", "2a", 0, 0, 0]], "relaxed_in": "r²SCAN", "starting_structure": "a calculated one from the Materials Project"}, "ground_state": {"method": "r²SCAN", "program": "dft", "energy_above_hull_meV_per_atom": 0, "magnetic_order": "none"}, "notes_on_the_results": {"notes": ["The longitudinal e is largest in size along [111], at +0.25 C/m². Of that, −0.11 comes from the electrons with the atoms held, and +0.36 from the atoms' shifts, to which the vibration at 824 cm⁻¹ (73% O and 27% Al, by kinetic energy) gives +0.31.", "A plate's most nearly longitudinal thickness vibration has a coupling k² of up to 0.6%, with the plate's normal along [111]. Along it, the static permittivity with the cell held is 7.1, and the stiffness against stretching is 162 GPa. A shear thickness vibration's k² is up to 1.8%, with the normal along [110]. Its motion is along (x, y, z) = (0.00, 0.00, 1.00), with an e of 0.21 C/m² in size and a stiffness at zero field of 41.3 GPa. The static permittivity along that normal is 7.1.", "In a film that its substrate holds in the plane, the transverse coefficient e₃₁,f, which is the charge on its faces for a stretch in the plane, is up to 0.25 C/m² in size, with the film's normal along (x, y, z) = (0.55, 0.55, 0.63). With that normal, e₃₁,f is −0.25 C/m² for a stretch along (x, y, z) = (0.71, −0.71, 0.00), against −0.23 for one across that. Of the −0.25, +0.11 comes from the electrons with the atoms held, and −0.36 from the atoms' shifts, to which the vibration at 824 cm⁻¹ (73% O and 27% Al, by kinetic energy) gives −0.31. The harvesting figure e₃₁,f²/ε is up to 0.98 GPa, with the normal along (x, y, z) = (0.55, 0.55, 0.63), where the film's relative permittivity is 7.1.", "In size, the largest longitudinal d is 3.0 pC/N, along [111]. The largest voltage coefficient g of a plate with electrodes on its faces, which is d over the free crystal's permittivity, both along its normal, is 47.2 mV m/N, along [111]. The largest shear coefficient of any cut is 5.2 pC/N in size, with the field along [001], and the shear in the plane normal to the field. The crystal isn't polar, so an equal pressure on all sides gives no polarisation."]}, "run_times": {"this_property": ["r²SCAN DFPT Γ-point phonons, permittivity and Born charges with their ground state (23 atoms, 3×3×3 k-mesh, further k-points of its own for the field's response): 52 s on 16 vCPUs (AMD EPYC).", "r²SCAN single point with Berry-phase polarisation, 3 runs (23 atoms, 4×4×4 k-mesh): 17 to 28 s each on 4 vCPUs (AMD EPYC), summing to 69 s.", "Together these used 18 vCPU-minutes."]}}